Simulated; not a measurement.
{"formula": "AsCl11", "space_group": "P-1", "property": "relaxed structure and formation energy", "method": {"name": "r²SCAN+rVV10", "program": "dft", "known_error": "On crystals of molecules or chains in our tests, it missed measured formation enthalpies by 0.07 eV per atom and volumes by 3% on average. Its competing phases and elements may have used any of our builds. Put on one zero, their energies agreed within 0.13 meV per atom in nine of ten, but about one magnetic run in fifty ended in another state."}, "notes": ["A learned potential took the relaxation's first steps, and DFT finished it. No distortion of lower symmetry was looked for, except any that an order of spins or orbitals brings, so the crystal may be unstable against one.", "The hull is built from a list of measured and predicted phases of these elements, in the same method. Most of those were relaxed by a learned potential and then loosely by DFT, which in a few left the potential's cell as it was.", "A label such as Cl1 counts that element's sites, in the structure's order.", "The formation energy is relative to grey As and Cl₂ molecules.", "Our list of phases has no other structure of this formula, so none was compared.", "DFT overbinds the Cl₃⁻ ion. In our test of the free ion, Cl⁻ and Cl₂ bind by 1.07 eV in CCSD(T), but by 1.50 in r²SCAN and 1.29 in HSE06. So a crystal that holds it can seem more stable than it is, by about that difference for each ion. In our tests on three salts of Br₃⁻ and I₃⁻, which are measured from the solid halogens, r²SCAN and HSE06 differed by under 0.1 eV, against 0.6 to 0.7 for those of F₃⁻.", "The gap of a halide in r²SCAN+rVV10 is typically 25 to 35% too narrow, by our tests."], "caution": "Some of these results are doubtful; see the notes after them.", "structure": {"cell": {"a": 6.567, "b": 7.347, "c": 6.837, "alpha": 88.83, "beta": 69.03, "gamma": 87.51}, "sites": [["As", "1a", 0, 0, 0], ["Cl", "1g", 0, 0.5, 0.5], ["Cl", "2i", 0.1072, 0.7065, 0.9563], ["Cl", "2i", 0.2117, 0.0375, 0.1885], ["Cl", "2i", 0.2847, 0.0665, 0.6892], ["Cl", "2i", 0.3419, 0.4271, 0.2683], ["Cl", "2i", 0.4815, 0.3406, 0.7189]], "relaxed_in": "r²SCAN+rVV10", "before_relaxation": {"source": "a calculated one from the Open Quantum Materials Database", "space_group": "P-1", "cell": {"a": 7.127, "b": 7.255, "c": 7.469, "alpha": 88.68, "beta": 63.83, "gamma": 89.03}, "sites": [["As", "1a", 0, 0, 0], ["Cl", "1g", 0, 0.5, 0.5], ["Cl", "2i", 0.0867, 0.7049, 0.9187], ["Cl", "2i", 0.2263, 0.0061, 0.1342], ["Cl", "2i", 0.2651, 0.091, 0.678], ["Cl", "2i", 0.3355, 0.4445, 0.2694], ["Cl", "2i", 0.4746, 0.3299, 0.7084]]}}, "values": {"formation_energy_eV_per_atom": -0.368, "energy_above_hull_meV_per_atom": 71, "cohesive_energy_eV_per_atom": 1.83, "band_gap_eV": 1.5, "gap_is_direct": false, "least_direct_gap_eV": 1.58, "density_g_per_cm3": 2.51, "volume_Å3_per_atom": 25.65, "magnetic_order": "none", "dimensions_of_bonding": 1, "is_polar": false, "nearest_neighbours_Å": {"Cl–Cl": 2.13, "As–Cl": 2.23}, "neighbours": {"As": "6 Cl (2 at 2.23, 2 at 2.24 and 2 at 2.33 Å) [AsCl₆ octahedron]", "Cl1": "2 Cl at 2.29 Å (180° apart)", "Cl2 and Cl3": "1 As at 2.23 to 2.24 Å", "Cl4": "1 As at 2.33 Å and 1 Cl at 2.49 Å (As–Cl–Cl 113°)", "Cl5": "2 Cl at 2.13 and 2.29 Å (102° apart)", "Cl6": "2 Cl at 2.13 and 2.49 Å (178° apart)"}, "lowest_mixture_of_other_formulas": [{"formula": "Cl2", "space_group": "Cmce", "share_of_atoms": 0.667, "formation_energy_eV_per_atom": -0.207, "structure_is_from": "the Materials Project"}, {"formula": "AsCl3", "space_group": "P2_12_12_1", "share_of_atoms": 0.333, "formation_energy_eV_per_atom": -0.905, "structure_is_from": "the Materials Project"}], "energy_above_that_mixture_meV_per_atom": 71}, "notes_on_the_results": {"notes": ["The crystal's relaxation moved far from the starting structure.", "The strongest bonds, judged by their lengths, form chains, and the shortest contact between those is Cl–Cl at 3.14 Å.", "No moments survive from a start with parallel spins.", "The band gap is indirect, from a point near k = (0.44, −0.46, 0.06) to a point near k = (0.19, 0.14, 0.08). The least direct gap lies at a point near k = (0.19, 0.14, 0.08). Here k is in the reciprocal axes of the conventional cell."]}, "run_times": {"relaxation_and_ground_state": ["The learned potential PET-MAD, first guess at the structure, which DFT may not use (12 atoms): 11 s on 4 vCPUs (AMD EPYC).", "r²SCAN+rVV10 single point (12 atoms, 36 k-points, spin-polarised): 4 s on 16 vCPUs (AMD EPYC).", "r²SCAN+rVV10 relaxation, 3 runs (12 atoms): from 7 s (36 k-points, 12 steps) to 10 s (144 k-points, 2 steps) on 16 vCPUs, summing to 27 s.", "r²SCAN+rVV10 single point with band energies, 2 runs (12 atoms, 36 k-points): 6 s (bands at 67 k-points) and 7 s (bands at 141 k-points) on 16 vCPUs (Intel Xeon).", "Together these used 12 vCPU-minutes."]}}